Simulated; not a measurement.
{"formula": "RbReCl6", "space_group": "R-3", "property": "electric field gradients and quadrupole couplings", "method": {"name": "r²SCAN+rVV10", "program": "dft", "known_error": "In our tests on 74 crystals, none a known magnet or with a U, 83 quadrupole couplings lay typically 10% from the measured ones, but small ones can be far off, and in four salts with nearly degenerate d orbitals Fe's Mössbauer splittings were mostly 1.6 to 3 times too large."}, "notes": ["The gradients are for atoms at rest. Vzz is the tensor's principal value of largest size. A coupling is the size of eQVzz/h, for the isotope's tabulated quadrupole moment Q (Stone, IAEA, INDC(NDS)-0833, 2021). The gradients are calculated with harder PAW data than usual, which can change the gradients at elements other than Re by about a tenth.", "Spin–orbit coupling is left out, which can move the gradients at and beside Re. In our tests it moved some heavy elements' by next to nothing, and Bi's in Bi₂Se₃ by over half.", "The gradients are those of the magnetic state, whose order, uneven filling of the orbitals or slight distortion can give a site a gradient or an asymmetry that the structure's symmetry forbids. Where it makes a site's atoms differ, the largest is given. An NQR line leaves out the hyperfine field of that order, which would split it.", "The remaining notes are on the crystal's structure and ground state.", "Without a U, r²SCAN+rVV10 can turn an insulating oxide or halide with moments into a metal.", "The magnetic orders were compared without spin–orbit coupling, which is strong on Re, and can change which is lowest.", "r²SCAN+rVV10 can give a metal moments that are too large, or that the real one lacks, and can choose the wrong order."], "caution": "Some of these results are doubtful; see the notes after them.", "structure": {"cell": {"a": 9.151, "c": 8.463}, "sites": [["Rb", "3a", 0, 0, 0], ["Re", "3b", 0, 0, 0.5], ["Cl", "18f", 0.0525, 0.2272, 0.659]], "relaxed_in": "r²SCAN+rVV10", "starting_structure": "a calculated one, made by putting other elements into a structure from the Materials Project or the Crystallography Open Database and relaxing it with the learned potential PET-OMat"}, "values": {"sites": {"Rb": {"Vzz_1e21_V_per_m2": -1.12, "asymmetry": 0.0, "isotope": "87Rb", "quadrupole_coupling_size_MHz": 3.6, "highest_NQR_line_MHz": 1.8}, "Re": {"Vzz_1e21_V_per_m2": -11.1, "asymmetry": 0.0, "Vzz_axis": "along c", "isotope": "187Re", "quadrupole_coupling_size_MHz": 522, "highest_NQR_line_MHz": 157}, "Cl": {"Vzz_1e21_V_per_m2": 13.9, "asymmetry": 0.17, "isotope": "35Cl", "quadrupole_coupling_size_MHz": 27.5, "highest_NQR_line_MHz": 13.8}}}, "ground_state": {"method": "r²SCAN+rVV10", "program": "dft", "energy_above_hull_meV_per_atom": 9, "magnetic_order": "ferromagnetic"}, "notes_on_the_results": {"notes": ["By Löwdin's projections, Re's d orbitals hold 5.22 electrons, and dxy + dx²−y² − (dxz + dyz)/2 − dz² is −0.14, with z along the axis of Vzz. These counts move charge from anions to cations, so they compare only between sites with like neighbours, and to about 0.03 electron. A positive imbalance makes Vzz more positive, but uneven p orbitals, which aren't counted, often outweigh it.", "At Rb and Cl, a coarser mesh of k-points may change the gradient by up to a quarter, or by 0.04 × 10²¹ V/m² where it is small.", "The remaining notes are on the crystal's structure and ground state.", "Another structure of this formula, one from Alexandria in space group C2/c, lies 8 meV per atom below the crystal.", "The Re ions lie on a symmetry axis and, by a rough count from the net moment, may have their d level partly filled. Uniform strains that split it led to no clearly lower state, but no run started from a Jahn–Teller distortion that alternates from ion to ion. So r²SCAN+rVV10 could have missed a gap that needs such a distortion, or an order of the orbitals or charges.", "Spin–orbit coupling takes the ground state's density of states at the Fermi level from 0.42 to 0.32 per eV per atom."]}, "run_times": {"this_property": ["r²SCAN+rVV10 single point with electric field gradients, 2 runs (8 atoms, spin-polarised, 800 eV cutoff): 2.3 min (1,152 k-points) and 3.8 min (2,200 k-points) on 16 vCPUs (Intel Xeon).", "r²SCAN+rVV10 single point (8 atoms, 1,024 k-points, spin-polarised): 53 s on 16 vCPUs (Intel Xeon).", "Together these used 1.9 vCPU-hours."]}}